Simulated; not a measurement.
{"formula": "Ni2Au2Zn3", "space_group": "C2/m", "property": "orbital make-up of the electronic states", "method": {"name": "r²SCAN, with Löwdin's projections of the states", "program": "our DFT code", "known_error": "In our tests on 61 crystals, our DFT code and VASP agreed within 0.05 eV on a centre and 1 point on a share nine times in ten, but another choice of orbitals often changes a share by 10 to 60% of itself, and typically moves a centre by 0.1 eV, or by 0.3 for an early metal's d and 0.7 for a metal's p."}, "notes": ["Our DFT code projects the states on free atoms' orbitals, made orthogonal by Löwdin's method, and our own script averages over energy, so counts and shares are approximate.", "A shell's centre is the mean energy of the middle 80% of its filled states, over all its element's atoms, and its marks are the means around their 10% and 90% points. Its count includes its share of the bonds, so a formally empty shell has one too.", "In our tests against measurement (in arXiv:1505.05245 and arXiv:2007.11150), r²SCAN put the d states of Zn and Cd 1.6 to 3.2 eV too high.", "Energies are from the Fermi level, and states are counted down to −12 eV, or −17 for Zn 3d. A shell may have gaps between its marks, so its centre is a mean and needn't be a level. Weight in a distant band can pull a mark far out, and the centre too.", "Densities of states are of both spins, and are converged to about 5%, except beside narrow peaks and in dips. Those at the Fermi level are averaged over about 0.1 eV, so beside a steep edge they take in its tail.", "These states are calculated without spin–orbit coupling, which would split Au 5d."], "caution": "Some of these results are doubtful; see the notes after them.", "values": {"filled_shells": {"Ni 3d": {"electrons_per_atom": 9.0, "centre_eV": -1.36, "lower_mark_eV": -3.0, "upper_mark_eV": -0.5}, "Au 5d": {"electrons_per_atom": 9.8, "centre_eV": -5.22, "lower_mark_eV": -7.2, "upper_mark_eV": -3.4}, "Zn 3d": {"electrons_per_atom": 10.0, "centre_eV": -7.65, "lower_mark_eV": -8.1, "upper_mark_eV": -6.6}}, "states_at_the_fermi_level_per_eV_per_atom": 0.45, "mean_states_per_eV_per_atom_in_ranges_from_the_fermi_level": {"−1.5 to 0 eV": 1.19, "−0.3 to 0 eV": 0.58, "0 to 0.3 eV": 0.38, "0 to 1.5 eV": 0.3}, "shares_at_the_fermi_level_percent": {"Ni 3d": 52, "Au 5d": 5, "Zn 3d": 1, "the rest": 43}, "states_at_the_fermi_level_per_eV_per_atom_of_its_element": {"Ni 3d": 0.8, "Au 5d": 0.073, "Zn 3d": 0.009}}, "structure": {"cell": {"a": 8.222, "b": 3.832, "c": 6.195, "beta": 99.85}, "sites": [["Ni", "4i", 0.1303, 0, 0.4177], ["Au", "4i", 0.2872, 0, 0.8374], ["Zn", "2a", 0, 0, 0], ["Zn", "4i", 0.421, 0, 0.3138]], "relaxed_in": "r²SCAN", "starting_structure": "a calculated one from the Alexandria database"}, "ground_state": {"method": "r²SCAN", "program": "our DFT code", "energy_above_hull_meV_per_atom": 68, "magnetic_order": "none"}, "notes_on_the_results": {"notes": ["Within 1.5 eV of the Fermi level the density of states, per eV and atom and averaged over about 0.1 eV, is highest (1.89) at −0.80 eV. It stays above half of that from −2.08 to −0.48 eV, which reaches beyond those 1.5 eV. Within 1.5 eV of the Fermi level it is lowest (0.25) at +0.90 eV.", "The rest of the states lies in shells that aren't named, such as most elements' outer s, or in no orbital, as between the atoms. At the Fermi level it is so large that the named shells are a poor description. Most metals' empty p shells aren't projected on, so their neighbours' counts and shares take in part of that weight."]}, "run_times": {"this_property": ["Our DFT code, r²SCAN single point with density of states (7 atoms, 600 k-points, 3,971-point k-mesh for the density of states): 28 s on 16 vCPUs (AMD EPYC)."]}}